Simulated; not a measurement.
{"film": "CoAl", "face": "CoAl(110)", "precursor": "Co(Me-amd)2", "co_reactants": ["Al(CH3)3", "H2"], "abbreviations": {"HMe-amd": "N,N'-dimethylacetamidine, C4H10N2", "Me-amd": "N,N'-dimethylacetamidinate, C4H9N2"}, "about": "A calculated cycle of thermal atomic layer deposition (ALD), in growth on one face of the film itself, so it says nothing of nucleation on another material. Its values are calculated, and use a measurement only where they say so. The precursor and the process may never have been tried, and volatility wasn't calculated. * marks an adsorbed species, (g) a gas and (s) a solid. Formulas show which atoms are joined, and no multiple bonds.", "caveat": "In rev-vdW-DF2's tests of this slab with Cl, CO and an adatom, a finer k-mesh than the energies' moved an energy of adsorption by up to 0.02 eV (0.8%), a wider cell (where the site was the same) by 0.006 eV (0.3%), and more held layers by 0.04 eV (1.9%), where the percentages are of those energies' mean size. The clean slab has no moment in rev-vdW-DF2, but r²SCAN+rVV10 has a magnetic state that is 41 meV an atom lower, which isn't used.", "series": ["Thermal ALD on CoAl(110) with Al(CH3)3 and then H2, in which the metal's precursor changes", "Thermal ALD on CoAl(110) from Co(Me-amd)2, in which the co-reactant changes", "Thermal ALD from Co(Me-amd)2 and Al(CH3)3 and then H2, in which the film or its face changes"], "conditions": "Co(Me-amd)2 at 10 Pa for 2 s, then Al(CH3)3 at 100 Pa for 10 s, then H2 at 100 Pa for 10 s, each followed by 5 s in vacuum. Single Al(CH3)3 units are in equilibrium with larger molecules, which are taken to land as such units with no barrier.", "method": {"slab": "The slab was cut from the crystal at rev-vdW-DF2's lattice (a = 2.839 Å), and is 6.2 Å thick, with its lowest 50% of atoms held and Al and Co outermost. It's the face that NiAl and RhAl have lowest in rev-vdW-DF2, and its surface energy is 5% above that of CoAl's own lowest, (210), at the middle of the film's range of chemical potentials.", "dft": "Plane-wave PAW DFT in our DFT code. Each adsorbed fragment and each step was calculated alone on a slab about 11 to 14 Å wide. Learned potentials proposed poses and paths, and rev-vdW-DF2 gave the structures and the adsorbates' harmonic vibrations. r²SCAN+rVV10, optB88-vdW and RPBE are single points on those. optB88-vdW is close kin to rev-vdW-DF2, so their agreement shows little. RPBE has no dispersion, and can leave a molecule unbound on those structures, which acts as a false barrier to its landing, so its kinetics means little for bulky precursors. r²SCAN+rVV10 would make this slab a magnet, so for states with a moment it ran without spin, and rev-vdW-DF2's change with spin was added. ", "network": "The steps were listed by rule: the loss of each ligand, the scissions of small fragments, chosen transfers of H and of ligands, and the ways to volatile products. A step outside that list may be faster. A metal complex or silane that any of our cycles doses is taken only in the pose in which it lands, even where a step makes it on the face. Some have a form that is lower by 0.2 to about 2 eV, so such a step can be far too slow. A larger ligand breaks down only by the one or two routes that a rough search with the learned potential PET-MAD found easiest, and takes H in one order. That choice matters: for one Ru precursor, adding other cycles' carbon fragments cut the growth 7 to 600 times, and the precursor's own deposition thousands of times. The co-reactant by itself runs on all this cycle's steps, which depend on the precursor's ligands, so its own deposit, and whether growth counts as self-limited, can differ greatly between cycles on one face.", "rates": "Harmonic transition-state theory, on the adsorbates' own modes less a saddle's lowest, with those under 50 cm⁻¹ raised to that, and ideal gases with their full entropy. There's no tunnelling, and equivalent paths count once. Diffusion and a molecule's landing in its adsorbed state are assumed to have no barrier. An atom joins or leaves a solid, with no barrier, as a bare adatom. On a flat face a lone one usually lies well above the solid, so the last ligand may leave more easily at a real step or island. A metal atom can also do so with one of the face's O, as at a kink, and in a further run with one halogen. Either can give etching, which may or may not be real. Where DFT's layers of a compound film's own elements, or of Al or Zn, gather into islands, atoms also pass straight between those and the solids, which can speed etching as well as growth, though a step's values are a lone adatom's. Other atoms first have to leave theirs.", "simulation": "Our own mean-field rate equations, with 15 sites a nm² and nothing fitted to measurements, ran from the clean face for up to 100 cycles. Residues can go on building up for thousands, so even a growth that isn't marked as still changing may later fall, or stop. By-products never return, one with a metal, Si or B but no C or H leaves no faster than its vapour pressure in that functional allows (where it isn't also a reactant, and the calculated solids and 100 Pa of O2 can make it up; RPBE's is often many powers of ten above the others', and can give false etching), and the face keeps its structure. In a cycle, residues stay on top and block the face, and a solid that their chemical potentials favour is only noted. The precursor was also run by itself, on the steps that all its cycles on this face share, and once more with its metal's carbides, nitrides, oxides and phosphides free to grow and one atomic layer of the film within reach. Any carbon of its own can also become graphite, with no barrier, in a third such run, and in no other. In those three its own O, and its N except on a nitride, are crowded as its other fragments are. No other solid has a surface of its own, so the model can miss the growth of an oxide that ends a real window. The cycles ended sooner only where they repeated exactly, or were very slow to integrate. Any others are marked as still changing if their deposit varied by over 5% plus 0.005 atoms a nm² in the last 30, unless they swing. A swing's mean can depend on the time steps. The metal and each calculated compound of the film's two elements can grow, with no barrier to nucleation or to mixing, though a bare metal atom reaches a compound only through its pure solid, and one atomic layer of the earlier film can react in each cycle, or in the whole of a reactant's run by itself. Many windows rest on that depth. Bare foreign adatoms that are under 1e-20 a site name no solid, unless the face also holds islands of them, or bare carbon chains.", "crowding": "A fragment's binding weakens as in DFT's layers of it, or of one with the same two or more atoms other than H, and steeply beyond the densest, which a small cell can make too sharp for a large ligand. Any other, and NH3, is raised by the layer's spreading pressure times its van der Waals footprint, and if it's volatile by at most its binding. Any attraction in DFT's layers is left out, unless single atoms gather into islands. A gas with a calculated vapour pressure counts as volatile above 1e-4 Pa, a sharp switch that can itself start or stop the growth. Only this cycle's own layers lend their curves, so another cycle on this face may crowd the same fragment differently. A molecule that may lie on top of the layer takes almost no room, so one that evaporates slowly can pile up past a layer. A metal complex's saddle is raised as its reactants are, and any other by the mean of its two sides. There are no hydrogen bonds between unlike species, so NH3 and H2O are hindered too much. In 5678 of our rev-vdW-DF2 calculations of a fragment or a saddle in a layer of another, made after this rule was chosen, the mean rise was 0.52 eV, and 0.80 eV by this rule, whose mean error was 0.50 eV (77% of the rises' mean size). 40% of those layers were of O, CO, Cl or F, and 75% on pure metals. A full layer can jam, since a step's products need their whole size in it, which can give a false lack of growth. Growth can be very sensitive to those sizes: making one residue 7% smaller cut one cycle's a hundredfold, and giving fragments that differ only in H their own sizes, in place of one, moved some onsets by over 200 K, in several functionals alike. The model also assumes that H crowds only H, that bare metal atoms crowd only each other, that a co-reactant's own O, N, halogen, Si, B, Al or Zn species crowd only each other (but for O beside a halide or oxide precursor), and that all the rest crowd each other. In DFT's layers those groups do crowd each other. The assumption stands in for a real layer's defects and for reactions on top of it, so the groups' amounts can add up to more than a real face holds. One further run has a single group. Where a layer was calculated in two cells, and its lone fragment binds more strongly in the wider one than in the narrower, that gain is left out, as is any smaller repulsion."}, "checks_against_measurements": ["This model missed our pass mark against published processes (70% of each outcome right, and temperatures within 50 K, better than guessing their median and 75% in order). So did an earlier version, whose cases guided its changes. It ran at its own doses, on flat faces, and is fitted to no case, but wasn't built blind to any. Growth counted, self-limited or not, at any temperature that the paper tried, unless one foreign solid stayed favoured. The figures are rev-vdW-DF2's. Its new cases are too few for a pass. Of 6 processes that grew the metal, it grew it in 3, but all of those are just old cases with one more dose. In 6 that grew an oxide or a nitride, it grew no metal, but nothing else either. For 7 precursors, its temperatures of decomposition were a mean 219 K from the published ones (42% of the absolute temperature; +162 K with its sign), or 120 K (23%; +40 K) if their carbon can become graphite, against 85 K for guessing their median. Many of the published ones are only upper bounds, and one is disputed. On the old cases, which are no test of the changes, it grew the metal in 19 of the 24 that did (RPBE in 4, and rev-vdW-DF2 in 2 if every adsorbate crowds every other), and wrongly in 3 of the 11 that didn't. It was off by 78 K (16%; +58 K) in 18 lowest reported temperatures of growth, against 47 K for guessing, and by 267 K (50%; +255 K) in 8 of decomposition, or 126 K (24%; +37 K) with graphite, against 86 K. Temperatures outside 50 to 650 °C count as those ends, and without graphite 9 of the 15 precursors didn't decompose below 650 °C. Most of the processes that grew the metal burn the ligands of Ru, Rh or Ir, and none confirms the model's growth from a chloride, or of a silicide or an aluminide.", "Against the tabulated enthalpies of 26 whole reactions of 12 precursors (halides, carbonyls and RuO₄), for each molecule of precursor, the mean absolute error was 1.57 eV (47% of the mean size) in rev-vdW-DF2, 1.59 (47%) in r²SCAN+rVV10, 1.94 (57%) in optB88-vdW and 1.76 (52%) in RPBE. Every one was too far uphill in every method, so the methods' spread doesn't show this error. VASP repeated three of them in all but RPBE, and was a further 0.05 to 0.36 eV uphill (2% to 13% of the error). In rev-vdW-DF2, 93 differences between them of over 0.3 eV (5.1 on average) were 15% off, and 95% had the right sign. So rev-vdW-DF2 missed our pass mark (0.5 eV and 15%). For 3 that burn two precursors' ligands, the mean absolute error was 5.53 eV (8.9% of the mean size) in rev-vdW-DF2, 4.46 (7.1%) in r²SCAN+rVV10, 5.67 (9.1%) in optB88-vdW and 4.88 (7.8%) in RPBE. So rev-vdW-DF2 missed our pass mark (the same).", "Against 15 barriers of small molecules on Ru, Rh, Ir and NiAl, derived from measurements (three are those of functionals that match molecular beams, one of them RPBE), the mean absolute error was 0.41 eV (46% of the mean size) in rev-vdW-DF2, 0.50 (55%) in r²SCAN+rVV10, 0.35 (39%) in optB88-vdW and 0.16 (18%) in RPBE. On average rev-vdW-DF2 put the 7 from the gas 0.56 eV (77%) too low, the 5 splittings on the surface 0.29 eV (31%) too low and the 3 recombinations 0.28 eV (22%) too high. In rev-vdW-DF2, 29 differences between them of over 0.2 eV (0.87 on average) were 58% off, and 86% had the right sign. So rev-vdW-DF2 missed our pass mark (0.2 eV and 25%, with differences under 50% off and 85% right in sign). RPBE met it. Trends between faces are barely tested. No measured case had a halogen, a precursor or a large ligand, or was on Mo or a silicide.", "Against 9 binding energies of H, O and small molecules on Ru, Rh and Ir, derived from measurements, the mean absolute error was 0.33 eV (29% of the mean size) in rev-vdW-DF2, 0.49 (43%) in r²SCAN+rVV10, 0.33 (29%) in optB88-vdW and 0.29 (25%) in RPBE. In rev-vdW-DF2, all of them were too strong. RPBE's error is mostly that of NH₃ and two alkanes, which it binds too weakly or not at all. In rev-vdW-DF2, 7 differences between them of over 0.2 eV (0.61 on average) were 25% off, and 100% had the right sign. So rev-vdW-DF2 missed our pass mark (0.2 eV and 25%, with differences under 50% off and 85% right in sign). Trends between faces are barely tested. No measured case had a halogen, a precursor or a large ligand, or was on Mo or a compound."], "this_network": {"fragments": 64, "steps": {"with a saddle": 94, "with no saddle on their lowest proposed path": 3, "with an estimated top": 3}, "layers": 15}, "how_steps_are_given": "Each functional's list is the reaction energy and the barrier (electronic, in eV), and log10 of the rate constant per second at 200, 300 and 400 °C. All are for the bare face, and count from reactants that lie apart, so crowding changes them. A rate is the constant times each reactant's coverage, and a landing's is for one site at its dose's pressure. The bonds and the prefactor are rev-vdW-DF2's, and the prefactor goes with the electronic barrier at 300 °C. The lists of fastest steps rank only scissions, chosen transfers and desorption, and not additions or most other reverse steps, which may be faster.", "cycle": {"simulation": "rev-vdW-DF2's at 150 °C", "outcome": "self-limited growth, off the film's composition, with solid AlN favoured", "its last cycle's balance for each Co atom, to two figures, without traces but with side reactions, which an endless supply of gas can make huge": "Co(Me-amd)2(g) + 0.17 Al(CH3)3(g) → 0.17 CoAl(s) + 0.83 Co(s) + 2 CH3CN(g) + 1.1 C2H4(g) + 2 HCN(g) + 2.9 H2(g) + 0.36 CH4(g)", "route": "One closed route along that cycle's net flows, for one unit of Co. Others run beside it, so its net reaction needn't be the balance. On balance this route takes up no Al(CH3)3 and H2.", "net": {"reaction": "Co(Me-amd)2(g) → Co(s) + 2 CH3CN(g) + C2H4(g) + 2 HCN(g) + 3 H2(g)", "electronic energy, and free energy at 200, 300 and 400 °C with each gas at 1 bar, in eV": {"rev-vdW-DF2": [4.94, -0.71, -1.68, -2.65], "r²SCAN+rVV10": [5.61, -0.04, -1.01, -1.98], "optB88-vdW": [4.74, -0.91, -1.88, -2.86], "RPBE": [3.56, -2.1, -3.07, -4.04]}, "agreement": "The functionals agree on the sign at 300 °C, where they differ by up to 2.06 eV, or 108% of its mean size.", "by_other_methods": {"about": "Enthalpy at 298 K, partly from measurement. The gases and the solid's free atoms are in each method, in Gaussians, with rev-vdW-DF2's vibrations. The atoms condense by their elements' measured enthalpies of sublimation (CRC Handbook, 2000), and a compound forms from its elements in rev-vdW-DF2. It has no spin–orbit coupling, whose lowering of a heavy atom would put deposition further downhill. No rate or simulation uses it. Against the tabulated enthalpies of 12 reductions of gaseous halides and oxides by H₂, the mean absolute error was 0.46 eV (20% of the mean size) in ωB97M-V, 0.55 (23%) in ωB97M(2) and 0.35 (15%) in CCSD(T). So ωB97M-V missed our pass mark (0.5 eV and 15%). On the 26 reactions by which the slabs' methods were checked, the mean absolute error was 0.72 eV (21% of the mean size) in ωB97M-V, 0.85 (25%) in ωB97M(2) and 0.32 (9.4%) in CCSD(T). On the 3 that burn ligands, the mean absolute error was 1.68 eV (2.7% of the mean size) in ωB97M-V, 1.68 (2.7%) in ωB97M(2) and 0.32 (2.1%) in CCSD(T) (on the 1 that gave a value). No scored case had Rh or Ir. The double hybrid ωB97M(2) can break down on Ni and Co complexes: it gives 4.0 eV for Ni(CO)4 → Ni + 4 CO, over twice CCSD(T)'s 1.9. No scored case had Co.", "enthalpy_at_25_°C_eV": {"ωB97M-V": 3.63, "ωB97M(2)": 3.56}}}, "doses": [{"dose": "Co(Me-amd)2", "sum": "Co(Me-amd)2(g) + 2 CN* → Co(s) + 2 CH3C(N)NC* + 2 HCN(g) + 4 H2(g) + C2H2*", "steps": [{"step": "Co(Me-amd)2(g) → Co(Me-amd)2*", "rev-vdW-DF2": [-3.69, 0.0, 3.7, 3.7, 3.7], "r²SCAN+rVV10": [-3.92, 0.0, 3.7, 3.7, 3.7], "optB88-vdW": [-3.6, 0.0, 3.7, 3.7, 3.7], "RPBE": [-0.7, 0.0, -0.9, -2.0, -2.7]}, {"step": "Co(Me-amd)2* → Co(CH3NC(CH3)NCH2)(Me-amd)* + H*", "rev-vdW-DF2": [-0.3, 0.55, 8.0, 8.8, 9.3], "r²SCAN+rVV10": [0.59, 7.6, 8.5, 9.1], "optB88-vdW": [-0.21, 6.9, 7.9, 8.6], "RPBE": [-0.6, 0.64, 7.0, 8.0, 8.7], "bonds_at_the_saddle": "C–H 1.48 Å", "log10_prefactor": 13.7}, {"step": "Co(CH3NC(CH3)NCH2)(Me-amd)* → Co(Me-amd)* + CH3NC(CH3)NCH2*", "note": "Its top isn't a converged saddle, but is held where a learned potential's was.", "rev-vdW-DF2": [-0.23, 0.43, 6.6, 7.5, 8.1], "r²SCAN+rVV10": [4.7, 5.9, 6.7], "optB88-vdW": [-0.27, 0.39, 7.1, 7.9, 8.4], "RPBE": [0.0, 0.56, 5.3, 6.4, 7.1], "log10_prefactor": 11.3}, {"step": "Co(Me-amd)* → Co(CH3NC(CH3)NCH2)* + H*", "rev-vdW-DF2": [-0.75, 0.31, 10.8, 11.2, 11.5], "r²SCAN+rVV10": [-0.9, 0.25, 11.5, 11.8, 12.0], "optB88-vdW": [-0.58, 0.39, 9.9, 10.5, 10.9], "RPBE": [0.39, 10.0, 10.5, 10.9], "bonds_at_the_saddle": "C–H 1.45 Å", "log10_prefactor": 13.9}, {"step": "Co(CH3NC(CH3)NCH2)* → Co* + CH3NC(CH3)NCH2*", "rev-vdW-DF2": [0.04, 0.72, 4.8, 6.1, 7.1], "r²SCAN+rVV10": [0.3, 1.5, 3.4, 4.8], "optB88-vdW": [0.0, 0.62, 5.8, 7.0, 7.9], "RPBE": [0.35, 0.91, 2.6, 4.4, 5.7], "bonds_at_the_saddle": "Co–N 2.98 Å", "log10_prefactor": 12.4}, {"step": "CH3NC(CH3)NCH2* → CH3NC(CH3)NCH* + H*", "times": "2", "rev-vdW-DF2": [-0.37, 0.24, 13.0, 13.1, 13.1], "r²SCAN+rVV10": [-0.44, 0.19, 13.0, 13.1, 13.1], "optB88-vdW": [-0.35, 12.6, 13.0, 13.1], "RPBE": [-0.67, 0.0, 13.0, 13.1, 13.1], "bonds_at_the_saddle": "C–H 1.55 Å", "log10_prefactor": 15.2}, {"step": "CH3NC(CH3)NCH* → CH2NC(CH3)NCH* + H*", "times": "2", "rev-vdW-DF2": [0.72, 5.8, 6.9, 7.7], "r²SCAN+rVV10": [-0.35, 0.6, 7.1, 8.0, 8.6], "optB88-vdW": [-0.03, 0.88, 4.2, 5.5, 6.5], "RPBE": [0.22, 1.09, 1.9, 3.7, 4.9], "bonds_at_the_saddle": "C–H 1.52 Å", "log10_prefactor": 13.3}, {"step": "CH2NC(CH3)NCH* → CHNC(CH3)NCH* + H*", "times": "2", "rev-vdW-DF2": [-0.34, 11.4, 11.7, 12.0], "r²SCAN+rVV10": [-0.43, 0.22, 12.2, 12.4, 12.5], "optB88-vdW": [-0.22, 0.41, 10.1, 10.6, 11.0], "RPBE": [-0.27, 0.36, 10.6, 11.1, 11.4], "bonds_at_the_saddle": "C–H 1.61 Å", "log10_prefactor": 14.2}, {"step": "CHNC(CH3)NCH* → CHNC(CH3)NC* + H*", "times": "2", "rev-vdW-DF2": [-0.46, 0.33, 10.8, 11.2, 11.5], "r²SCAN+rVV10": [-0.47, 0.39, 10.1, 10.6, 11.0], "optB88-vdW": [-0.45, 0.33, 10.8, 11.2, 11.5], "RPBE": [-0.74, 12.3, 12.5, 12.6], "bonds_at_the_saddle": "C–H 1.50 Å", "log10_prefactor": 14.1}, {"step": "CHNC(CH3)NC* → CH3C(N)NC* + CH*", "times": "2", "rev-vdW-DF2": [-0.6, 0.96, 2.9, 4.6, 5.8], "r²SCAN+rVV10": [-0.65, 2.3, 4.1, 5.4], "optB88-vdW": [-0.59, 0.95, 3.1, 4.7, 5.9], "RPBE": [-0.55, 1.14, 1.0, 3.0, 4.4], "bonds_at_the_saddle": "N–C 1.95 Å", "log10_prefactor": 13.1}, {"step": "CN* + H* → HCN*", "times": "2", "rev-vdW-DF2": [0.03, 1.0, 2.5, 4.3, 5.7], "r²SCAN+rVV10": [0.03, 1.07, 1.7, 3.7, 5.1], "optB88-vdW": [0.02, 1.03, 2.2, 4.1, 5.4], "RPBE": [0.11, 0.99, 2.5, 4.4, 5.7], "bonds_at_the_saddle": "C–H 1.41 Å", "log10_prefactor": 13.1}, {"step": "HCN* → HCN(g)", "times": "2", "rev-vdW-DF2": [2.29, 2.29, -6.8, -2.6, 0.3], "r²SCAN+rVV10": [2.67, 2.67, -10.8, -5.9, -2.5], "optB88-vdW": [2.17, 2.17, -5.5, -1.6, 1.2], "RPBE": [1.47, 1.47, 1.9, 4.6, 6.4], "log10_prefactor": 17.5}, {"step": "2 CH* → C2H2*", "rev-vdW-DF2": [-0.31, 1.3, -1.4, 1.1, 2.8], "r²SCAN+rVV10": [-0.37, 1.34, -1.8, 0.7, 2.5], "optB88-vdW": [-0.34, 1.24, -0.7, 1.6, 3.3], "RPBE": [-0.26, 1.37, -2.1, 0.5, 2.3], "bonds_at_the_saddle": "C–C 2.11 Å", "log10_prefactor": 12.5}, {"step": "2 H* → H2*, with no saddle by assumption", "times": "4", "note": "Many starts of H2* fell apart as they relaxed on the learned potential PET-MAD, so the simulation lets it split and rejoin with no saddle, beside any path that has one. DFT didn't test that.", "reaction_energy_eV": {"rev-vdW-DF2": 1.43, "r²SCAN+rVV10": 1.67, "optB88-vdW": 1.3, "RPBE": 1.2}}, {"step": "H2* → H2(g)", "times": "4", "rev-vdW-DF2": [0.04, 0.04, 11.6, 11.5, 11.4], "r²SCAN+rVV10": [0.04, 0.04, 11.7, 11.6, 11.5], "optB88-vdW": [0.05, 0.05, 11.5, 11.4, 11.3], "RPBE": [0.0, 0.0, 12.1, 11.9, 11.8], "log10_prefactor": 11.9}, {"step": "Co* → Co(s)", "note": "r²SCAN+rVV10's energy is left out, since the adatom's borrowed change with spin wouldn't cancel against the solid's own. That functional's simulation still uses it.", "reaction_energy_eV": {"rev-vdW-DF2": -0.96, "optB88-vdW": -0.91, "RPBE": -0.7}}]}, {"dose": "H2", "sum": "2 CH3C(N)NC* + H2(g) + C2H2* → 2 CH3CN(g) + C2H4(g) + 2 CN*", "steps": [{"step": "CH3C(N)NC* → CH3CN* + CN*", "times": "2", "rev-vdW-DF2": [-0.36, 0.85, 4.0, 5.6, 6.7], "r²SCAN+rVV10": [0.77, 4.9, 6.3, 7.3], "optB88-vdW": [-0.38, 0.78, 4.7, 6.2, 7.2], "RPBE": [-0.17, 1.03, 2.1, 4.0, 5.3], "bonds_at_the_saddle": "N–C 1.92 Å", "log10_prefactor": 13.0}, {"step": "CH3CN* → CH3CN(g)", "times": "2", "rev-vdW-DF2": [2.17, 2.17, -5.2, -1.4, 1.4], "r²SCAN+rVV10": [2.52, 2.52, -9.0, -4.4, -1.3], "optB88-vdW": [2.06, 2.06, -4.2, -0.5, 2.1], "RPBE": [1.17, 1.17, 5.4, 7.4, 8.8], "log10_prefactor": 17.7}, {"step": "H2(g) → H2*", "rev-vdW-DF2": [-0.04, 0.0, 5.8, 5.7, 5.7], "r²SCAN+rVV10": [-0.04, 0.0, 5.8, 5.7, 5.7], "optB88-vdW": [-0.05, 0.0, 5.8, 5.7, 5.7], "RPBE": [0.0, 0.0, 5.8, 5.7, 5.7]}, {"step": "H2* → 2 H*, with no saddle by assumption", "note": "Many starts of H2* fell apart as they relaxed on the learned potential PET-MAD, so the simulation lets it split and rejoin with no saddle, beside any path that has one. DFT didn't test that.", "reaction_energy_eV": {"rev-vdW-DF2": -1.43, "r²SCAN+rVV10": -1.67, "optB88-vdW": -1.3, "RPBE": -1.2}}, {"step": "C2H2* + H* → CH2CH*", "rev-vdW-DF2": [0.78, 1.27, -0.6, 1.8, 3.5], "r²SCAN+rVV10": [0.98, 1.47, -2.8, 0.0, 2.0], "optB88-vdW": [0.72, 1.25, -0.3, 2.0, 3.7], "RPBE": [0.63, 1.23, -0.2, 2.2, 3.8], "bonds_at_the_saddle": "C–H 1.56 Å", "log10_prefactor": 13.0}, {"step": "CH2CH* + H* → C2H4*", "rev-vdW-DF2": [0.2, 0.5, 7.4, 8.4, 9.1], "r²SCAN+rVV10": [0.22, 0.52, 7.3, 8.3, 9.0], "optB88-vdW": [0.52, 7.3, 8.3, 9.0], "RPBE": [0.16, 0.51, 7.4, 8.3, 9.0], "bonds_at_the_saddle": "C–H 1.70 Å", "log10_prefactor": 12.8}, {"step": "C2H4* → C2H4(g)", "rev-vdW-DF2": [1.4, 1.4, 2.4, 5.0, 6.7], "r²SCAN+rVV10": [1.69, 1.69, -0.7, 2.4, 4.5], "optB88-vdW": [1.25, 1.25, 4.0, 6.3, 7.8], "RPBE": [10.8, 11.9, 12.6], "log10_prefactor": 17.2}]}]}, "competing_reactions": {"fastest_steps_of_each_reactant_and_ligand": {"Co(Me-amd)2*": [{"step": "Co(Me-amd)2* → Co(Me-amd)* + Me-amd*", "note": "Its top is the highest of several saddles.", "rev-vdW-DF2": [-0.09, 0.42, 8.3, 9.1, 9.6], "r²SCAN+rVV10": [0.03, 0.54, 7.0, 8.0, 8.7], "optB88-vdW": [-0.13, 0.43, 8.2, 9.0, 9.5], "RPBE": [0.21, 10.6, 11.0, 11.2], "bonds_at_the_saddle": "Co–N 2.01 Å", "log10_prefactor": 12.8}, {"step": "Co(Me-amd)2* → Co(CH3NC(CH3)NCH2)(Me-amd)* + H*", "values": "as above"}, {"step": "Co(Me-amd)2* + H* → Co(Me-amd)* + HMe-amd*", "note": "Its top is the highest of several saddles.", "rev-vdW-DF2": [0.52, 2.0, -10.1, -6.2, -3.4], "r²SCAN+rVV10": [-13.1, -8.6, -5.5], "optB88-vdW": [0.49, 1.92, -9.3, -5.5, -2.9], "RPBE": [0.13, 1.56, -5.5, -2.3, -0.2], "bonds_at_the_saddle": "Co–N 3.47 Å, N–H 1.03 Å", "log10_prefactor": 11.4}, {"step": "Co(Me-amd)2* → Co(Me-amd)2(g)", "rev-vdW-DF2": [3.69, 3.69, -14.2, -7.5, -2.8], "r²SCAN+rVV10": [3.92, 3.92, -16.6, -9.5, -4.6], "optB88-vdW": [3.6, 3.6, -13.3, -6.7, -2.2], "RPBE": [0.7, 0.7, 13.0, 13.1, 13.1], "log10_prefactor": 24.9}], "Al(CH3)3*": [{"step": "Al(CH3)3* → Al(CH3)2* + CH3*", "note": "Its top is the highest of several saddles.", "rev-vdW-DF2": [-0.59, 0.06, 11.9, 12.0, 12.0], "r²SCAN+rVV10": [-0.49, 0.08, 11.6, 11.8, 11.8], "optB88-vdW": [-0.59, 0.08, 11.6, 11.7, 11.8], "RPBE": [-0.69, 0.09, 11.5, 11.7, 11.8], "bonds_at_the_saddle": "Al–C 2.30 Å", "log10_prefactor": 12.5}, {"step": "Al(CH3)3* → Al(CH3)3(g)", "rev-vdW-DF2": [1.33, 1.33, 5.2, 7.5, 9.0], "r²SCAN+rVV10": [1.7, 1.7, 1.2, 4.2, 6.3], "optB88-vdW": [1.21, 1.21, 6.4, 8.5, 9.9], "RPBE": [13.0, 13.1, 13.1], "log10_prefactor": 19.1}], "H2*": [{"step": "H2* → H2(g)", "values": "as above"}, {"step": "H2* → 2 H*", "rev-vdW-DF2": [-1.43, 0.07, 10.5, 10.5, 10.6], "r²SCAN+rVV10": [-1.67, 0.01, 11.1, 11.1, 11.1], "optB88-vdW": [-1.3, 0.08, 10.3, 10.4, 10.5], "RPBE": [-1.2, 0.15, 9.6, 9.8, 10.0], "bonds_at_the_saddle": "H–H 0.76 Å", "log10_prefactor": 11.1}], "Me-amd*": [{"step": "Me-amd* → CH3NC(CH3)NCH2* + H*", "rev-vdW-DF2": [-0.44, 0.37, 9.0, 9.5, 9.8], "r²SCAN+rVV10": [-0.49, 0.33, 9.5, 9.9, 10.1], "optB88-vdW": [-0.35, 0.48, 7.9, 8.6, 9.0], "RPBE": [0.06, 0.78, 4.7, 5.9, 6.8], "bonds_at_the_saddle": "C–H 1.47 Å", "log10_prefactor": 12.8}], "CH3*": [{"step": "CH3* → CH2* + H*", "rev-vdW-DF2": [-0.11, 0.39, 9.9, 10.5, 10.9], "r²SCAN+rVV10": [-0.19, 0.43, 9.5, 10.2, 10.6], "optB88-vdW": [-0.01, 0.43, 9.4, 10.1, 10.6], "RPBE": [-0.02, 0.44, 9.4, 10.1, 10.5], "bonds_at_the_saddle": "C–H 1.72 Å", "log10_prefactor": 13.9}, {"step": "CH3* → CH3(g)", "rev-vdW-DF2": [2.3, 2.3, -7.2, -3.0, -0.2], "r²SCAN+rVV10": [2.32, 2.32, -7.3, -3.2, -0.3], "optB88-vdW": [2.18, 2.18, -5.8, -1.9, 0.8], "RPBE": [1.69, 1.69, -0.7, 2.3, 4.4], "log10_prefactor": 17.2}]}, "the_precursor_alone": {"about": "One dose and purge of the precursor on the clean face at 400 °C, in rev-vdW-DF2's simulation.", "gases_given_off_less_taken_up_per_nm2": {"H2(g)": 22, "HCN(g)": 8.9, "CH3CN(g)": 8.9, "Co(Me-amd)2(g)": -4.7, "C2H2(g)": 0.012}, "left_on_each_nm2": {"C2*": 4.4, "Al(Me-amd)*": 0.44, "Co*": 0.3}, "one_of_its_routes": "Co(Me-amd)2(g) → Co(s) + 2 CH3CN(g) + 2 HCN(g) + 5 H2(g) + C2*", "steps": [{"step": "Co(Me-amd)2(g) → Co(Me-amd)2*", "values": "as above"}, {"step": "Co(Me-amd)2* → Co(Me-amd)* + Me-amd*", "values": "as above"}, {"step": "Co(Me-amd)* → Co(CH3NC(CH3)NCH2)* + H*", "values": "as above"}, {"step": "Co(CH3NC(CH3)NCH2)* → Co* + CH3NC(CH3)NCH2*", "values": "as above"}, {"step": "Me-amd* → CH3NC(CH3)NCH2* + H*", "values": "as above"}, {"step": "CH3NC(CH3)NCH2* → CH3NC(CH3)NCH* + H*", "times": "2", "values": "as above"}, {"step": "CH3NC(CH3)NCH* → CH2NC(CH3)NCH* + H*", "times": "2", "values": "as above"}, {"step": "CH2NC(CH3)NCH* → CHNC(CH3)NCH* + H*", "times": "2", "values": "as above"}, {"step": "CHNC(CH3)NCH* → CHNC(CH3)NC* + H*", "times": "2", "values": "as above"}, {"step": "CHNC(CH3)NC* → CH3C(N)NC* + CH*", "times": "2", "values": "as above"}, {"step": "CH3C(N)NC* → CH3CN* + CN*", "times": "2", "values": "as above"}, {"step": "CH3CN* → CH3CN(g)", "times": "2", "values": "as above"}, {"step": "CH* → C* + H*", "times": "2", "rev-vdW-DF2": [-0.14, 0.9, 4.3, 5.9, 6.9], "r²SCAN+rVV10": [-0.25, 0.85, 4.9, 6.3, 7.3], "optB88-vdW": [-0.1, 0.95, 3.8, 5.4, 6.6], "RPBE": [0.11, 1.14, 1.8, 3.8, 5.2], "bonds_at_the_saddle": "C–H 1.53 Å", "log10_prefactor": 13.8}, {"step": "CN* + H* → HCN*", "times": "2", "values": "as above"}, {"step": "HCN* → HCN(g)", "times": "2", "values": "as above"}, {"step": "2 C* → C2*", "rev-vdW-DF2": [0.5, 1.68, -4.3, -1.2, 1.0], "r²SCAN+rVV10": [0.77, 1.94, -7.0, -3.5, -1.0], "optB88-vdW": [0.38, 1.67, -4.2, -1.1, 1.1], "RPBE": [0.2, 1.73, -4.9, -1.7, 0.6], "bonds_at_the_saddle": "C–C 2.00 Å", "log10_prefactor": 13.6}, {"step": "2 H* → H2*, with no saddle by assumption", "times": "5", "values": "as above"}, {"step": "H2* → H2(g)", "times": "5", "values": "as above"}, {"step": "Co* → Co(s)", "values": "as above"}]}, "by_thermodynamics": {"about": "Each reactant's most favourable overall reaction by itself or with the film, whatever its rate, among the calculated solids and this network's gases, by rev-vdW-DF2's free energy at 300 °C.", "Co(Me-amd)2": {"reaction": "4 CoAl(s) + Co(Me-amd)2(g) → 4 AlN(s) + 5 Co(s) + 7/2 C(s) + 9/2 CH4(g)", "electronic energy, and free energy at 200, 300 and 400 °C with each gas at 1 bar, in eV": {"rev-vdW-DF2": [-11.4, -13.21, -13.5, -13.78], "r²SCAN+rVV10": [-12.93, -14.73, -15.03, -15.31], "optB88-vdW": [-12.29, -14.09, -14.39, -14.67], "RPBE": [-9.75, -11.55, -11.85, -12.13]}, "agreement": "The functionals agree on the sign at 300 °C, where they differ by up to 3.18 eV, or 23% of its mean size."}, "Al(CH3)3": {"reaction": "Al(CH3)3(g) → 1/4 Al4C3(s) + 9/4 CH4(g)", "electronic energy, and free energy at 200, 300 and 400 °C with each gas at 1 bar, in eV": {"rev-vdW-DF2": [-1.58, -1.92, -1.98, -2.05], "r²SCAN+rVV10": [-1.71, -2.04, -2.11, -2.17], "optB88-vdW": [-1.54, -1.87, -1.94, -2.01], "RPBE": [-1.28, -1.62, -1.69, -1.75]}, "agreement": "The functionals agree on the sign at 300 °C, where they differ by up to 0.42 eV, or 22% of its mean size."}, "H2": "none"}, "decomposition_in_the_gas": {"method": "Single points in Gaussian bases in our DFT code, on PBE0-D3(BJ) structures, for the single steps that a search with the learned potential OrbMol-v2 found likeliest. Saddles have transition-state theory's rates, and bonds that break without one a ceiling, from rejoining at every collision. The rates are for 10 Pa of the vapour in 100 Pa of N2, and are forward ones alone, so less is lost where the products rejoin. Surfaces, chains and routes of several steps aren't counted, and can be far faster. Against 5 measured rates of silanes' and aluminium alkyls' eliminations at high pressure, the rates were off by a mean factor of 18.1 in ωB97M-V, 19.8 in PBE0-D3(BJ) and 86.0 in r²SCAN-D4. As free-energy barriers, in ωB97M-V, 8 differences between them of over 0.2 eV (0.68 on average) were 29% off, and 100% had the right sign. So ωB97M-V missed our pass mark (tenfold, with differences under 50% off and 85% right in sign). No transition metal's rate was checked, nor the slowing at low pressure. These rates aren't in the simulation.", "Co(Me-amd)2": {"fastest_at_400_°C": "Co(Me-amd)2 → CoH(Me-amd) + CH3NC(CH3)NCH2", "log10 of a ceiling on the calculated channels' forward rate per second at 200, 300 and 400 °C": {"ωB97M-V": [-8.4, -3.3, 0.2], "PBE0-D3(BJ)": [-9.8, -4.4, -0.7], "r²SCAN-D4": [-8.3, -3.6, -0.1], "ωB97M(2)": [-9.2, -4.0, -0.3]}}, "Al(CH3)3": {"fastest_at_400_°C": "Al(CH3)3 → Al(CH3)2 + CH3", "log10 of a ceiling on the calculated channels' forward rate per second at 200, 300 and 400 °C": {"ωB97M-V": [-21.6, -14.8, -9.9], "PBE0-D3(BJ)": [-18.9, -12.6, -8.1], "r²SCAN-D4": [-17.6, -11.4, -7.1], "ωB97M(2)": [-21.1, -14.3, -9.6], "CCSD(T)": [-20.3, -13.7, -9.0]}}, "H2": {"fastest_at_400_°C": "H2 → 2 H", "log10 of a ceiling on the calculated channels' forward rate per second at 200, 300 and 400 °C": {"ωB97M-V": [-39.8, -31.6, -25.8], "PBE0-D3(BJ)": [-38.0, -30.1, -24.5], "r²SCAN-D4": [-39.4, -31.3, -25.6], "ωB97M(2)": [-39.8, -31.6, -25.8], "CCSD(T)": [-40.2, -31.9, -26.1]}}}}, "simulated_growth": {"about": "Simulated every 25 °C. Growth is the metal's atoms a nm² in the last cycle, and counts from 0.15. It's unlimited, as in chemical vapour deposition, if it's over 30 or if a dose of the precursor by itself still deposits over a quarter as much after 200 to 1,900 s of it, on the shared steps, which lack any traps or routes that this cycle's add. That deposit may then still be changing, by tenfold or more. What one reactant deposits otherwise is named at about that share, and etching is a net loss of the metal. Such rates assume an endless supply of gas. Self-limited growth needn't be saturated, since the cycle may clear the residues that stop a reactant by itself. A window is where growth is self-limited, the metal's share of the deposit is within 9 at.% of the film's, the precursor doesn't go on depositing with its residues, and no foreign solid is named. One is named only if it's favoured at the end of every dose (in unlimited growth, of the precursor's), among the elements and the incomplete set of compounds, nearly all binary, that were calculated. The face also has to hold over one atom a nm² of each of its foreign elements, even if only in whole ligands, so a solid may be favoured within a window too. Of several, the one that gains most for each of its atoms is named, though another may be more stable. Where the cycles swing, and no solid passes that test in all of them, one that passes it in over half of them is named. All four functionals put every checked deposition from a halide, a carbonyl or RuO4 too far uphill, by about half of its enthalpy's mean size, so a lack of growth, or etching, may be false even where they agree.", "doubt": "The precursor's carbon has no sink in the model's main runs, so any that stays shuts the face, and limits the growth by assumption. A lack of deposition by the precursor alone, or a window's upper end, is therefore no sign that it's stable. In the other limit, if its carbon can also become graphite with no barrier, which may be too easy, the precursor alone first goes on depositing at 150 °C in rev-vdW-DF2. Only bare C atoms and chains become graphite, so any other fragments can jam the face, and delay that by over 100 K. Each functional takes free Co(Me-amd)2 at its own lowest spin, with 1 unpaired electron in rev-vdW-DF2, but 3 in r²SCAN+rVV10. On the face they all began from rev-vdW-DF2's spin, so one that favours another may bind it too weakly, by up to several tenths of an eV. At 175 and 250 °C in optB88-vdW the cycles don't settle, but swing, and their mean is given. Such swings need the model's uniform layer, and may not be real. In rev-vdW-DF2 at 350 to 400 °C a dose converts or removes nearly all of the main solid in the one layer within reach, so with a deeper reach it might go on. Whether rev-vdW-DF2 has a window rests on which adsorbates are assumed to crowd each other.", "rev-vdW-DF2": {"outcomes": {"50 to 100 °C": "no growth of CoAl, with solid AlN favoured", "125 to 150 °C": "self-limited growth, off the film's composition, with solid AlN favoured", "175 to 225 °C": "no growth of CoAl, with solid Al4C3 favoured", "250 °C": "no growth of CoAl, with solid Al4C3 favoured; the co-reactant by itself, from the clean face, goes on depositing its own metal", "275 to 325 °C": "growth, off the film's composition, with solid AlN favoured; the co-reactant by itself, from the clean face, goes on depositing its own metal", "350 to 375 °C": "growth, off the film's composition, with solid AlN favoured; a dose converts or removes nearly all of the main solid within reach, so the amounts may depend on that assumed depth; the co-reactant by itself, from the clean face, goes on depositing its own metal", "400 °C": "growth, off the film's composition; a dose converts or removes nearly all of the main solid within reach, so the amounts may depend on that assumed depth; the co-reactant by itself, from the clean face, goes on depositing its own metal", "425 to 650 °C": "the cycles deposit an excess of the co-reactant's metal, off the film's composition; a dose converts or removes nearly all of the main solid within reach, so the amounts may depend on that assumed depth; the co-reactant by itself, from the clean face, goes on depositing its own metal"}, "°C": [100, 150, 200, 250, 300, 350, 400], "Co in a cycle": [0.038, 0.99, 0.016, 0.053, 2.9, 4.8, 6.1], "Al in a cycle": [0, 0.17, 0.17, 0.78, 7.9, 16, 32], "Co from the precursor alone, with no sink for its carbon": [0, 0.0088, 0, 0, 0, 0, 0], "Co from the precursor alone, if its residues can form solids, and its carbon graphite, with no barrier": [0, 0.3, 5.3, 55, 220, 500, 1000], "atoms from Al(CH3)3 alone, in one dose after a long exposure of the clean face": [0, 0, 0.02, 0.31, 2.7, 16, 60], "earlier_cycles_that_did_grow_where_the_last_doesn't,_if_ten_or_more": {"250 °C": 10}, "C left in broken ligands by its first dose": [12, 12, 7.0, 8.9, 8.9, 8.9, 8.9], "at_100_°C_where_the_cycles_give_no_growth": {"left_on_each_nm2": {"H*": 8.6, "CH3C(N)NC*": 4.6, "Al(CH3)*": 3.7, "AlH(CH3)*": 2.7}, "most_limiting_step": "HCN* → HCN(g), in the dose and purge of Co(Me-amd)2. Its barrier on the bare face is 2.29 eV. Made ten times faster both ways, it raises the growth a few cycles later from 0.038 to 0.089, the most of 16 tried that pile up no residue. Over the last 20 of 200 more cycles the mean growth is 0.092 with that haste, and 0.038 without."}}, "r²SCAN+rVV10": {"°C": [100, 150, 200, 250, 300, 350, 400], "Co in a cycle": [0, 0.025, 0, 0.046, 0.86, 3.5], "Al in a cycle": [0, 0, 0.097, 0.52, 1.6, 6.6, 27], "Co from the precursor alone, with no sink for its carbon": [0, 0, 0.017, 0, 0, 0, 0], "Co from the precursor alone, if its residues can form solids, and its carbon graphite, with no barrier": [0.0058, 0.0062, 6.3, 17], "atoms from Al(CH3)3 alone, in one dose after a long exposure of the clean face": [0, 0, 0, 0.026, 0.44, 4.0, 27], "still_changing_in_the_last_cycle": "200 °C", "C left in broken ligands by its first dose": [11, 11, 7.7, 6.6, 6.7, 7.5, 8.3], "at_150_°C_where_the_cycles_give_no_growth": {"left_on_each_nm2": {"H*": 8.8, "AlH2(CH3)*": 4.9, "AlH(CH3)*": 2.6, "CN*": 2.0}, "most_limiting_step": "CH3C(N)NC* → CH3CN* + CN*, in the dose and purge of H2. Its barrier on the bare face is 0.77 eV. Made ten times faster both ways, it raises the growth a few cycles later from 0.095 to 0.17, the most of 23 tried that pile up no residue. Over the last 20 of 200 more cycles the mean growth is 0.17 with that haste, and 0.095 without."}}, "optB88-vdW": {"outcomes": {"50 to 75 °C": "no growth of CoAl, with solid AlN favoured", "100 to 125 °C": "self-limited growth, off the film's composition, with solid AlN favoured", "150 to 175 °C": "no growth of CoAl, with solid AlN favoured", "200 to 225 °C": "self-limited growth, with solid AlN favoured", "250 °C": "self-limited growth, with solid C favoured", "275 to 300 °C": "self-limited growth, with solid AlN favoured", "325 °C": "growth, with solid AlN favoured; the co-reactant by itself, from the clean face, goes on depositing its own metal", "350 °C": "growth, off the film's composition, with solid AlN favoured; a dose converts or removes nearly all of the main solid within reach, so the amounts may depend on that assumed depth; the co-reactant by itself, from the clean face, goes on depositing its own metal", "375 °C": "growth, off the film's composition, with solid C favoured; a dose converts or removes nearly all of the main solid within reach, so the amounts may depend on that assumed depth; the co-reactant by itself, from the clean face, goes on depositing its own metal", "400 °C": "growth, off the film's composition; the co-reactant by itself, from the clean face, goes on depositing its own metal", "425 to 475 °C": "growth, off the film's composition; a dose converts or removes nearly all of the main solid within reach, so the amounts may depend on that assumed depth; the co-reactant by itself, from the clean face, goes on depositing its own metal", "500 °C": "the cycles deposit an excess of the co-reactant's metal, off the film's composition; a dose converts or removes nearly all of the main solid within reach, so the amounts may depend on that assumed depth; the co-reactant by itself, from the clean face, goes on depositing its own metal", "525 °C": "the cycles deposit an excess of the co-reactant's metal, off the film's composition; the co-reactant by itself, from the clean face, goes on depositing its own metal", "550 to 650 °C": "the cycles deposit an excess of the co-reactant's metal, off the film's composition; a dose converts or removes nearly all of the main solid within reach, so the amounts may depend on that assumed depth; the co-reactant by itself, from the clean face, goes on depositing its own metal"}, "°C": [100, 150, 200, 250, 300, 350, 400], "Co in a cycle": [0.27, 0.067, 0.35, 1.8, 3.4, 4.6, 5.7], "Al in a cycle": [0, 0.027, 0.35, 1.7, 4.8, 7.9, 18], "Co from the precursor alone, with no sink for its carbon": [0.0088, 0, 0, 0, 0, 0, 0], "Co from the precursor alone, if its residues can form solids, and its carbon graphite, with no barrier": [0.018, 0.79, 20, 140, 400, 840, 1600], "atoms from Al(CH3)3 alone, in one dose after a long exposure of the clean face": [0, 0, 0.024, 0.049, 0.45, 2.7, 11], "where_the_layer_swings_from_cycle_to_cycle_so_that_the_last_ones'_mean_is_given": "175 and 250 °C", "C left in broken ligands by its first dose": [12, 7.8, 8.7, 8.9, 8.9, 8.9, 8.9], "at_75_°C_where_the_cycles_give_no_growth": {"left_on_each_nm2": {"H*": 7.1, "CH3C(N)NC*": 4.3, "Al(CH3)*": 3.7, "AlH(CH3)*": 2.7}, "most_limiting_step": "CH3C(N)NC* → CH3CN* + CN*, in the dose and purge of H2. Its barrier on the bare face is 0.78 eV. Made ten times faster both ways, it raises the growth a few cycles later from 0.03 to 0.062, the most of 18 tried that pile up no residue. Over the last 20 of 200 more cycles the mean growth is 0.063 with that haste, and 0.029 without."}}, "RPBE": {"outcomes": {"50 to 100 °C": "no growth of CoAl, with solid AlN favoured", "125 to 275 °C": "no growth of CoAl, with solid C favoured", "300 °C": "no growth of CoAl, with solid C favoured; the co-reactant by itself, from the clean face, goes on depositing its own metal", "325 to 425 °C": "the cycles deposit an excess of the co-reactant's metal, with solid C favoured; the co-reactant by itself, from the clean face, goes on depositing its own metal", "450 to 650 °C": "the cycles deposit an excess of the co-reactant's metal; the co-reactant by itself, from the clean face, goes on depositing its own metal"}, "°C": [100, 150, 200, 250, 300, 350, 400], "Co in a cycle": [0.031, 0.048, 0.014, 0.005, 0, 0, 0], "Al in a cycle": [0, 0, 0.014, 0.15, 0.91, 4.7, 10], "Co from the precursor alone, with no sink for its carbon": [0, 0, 0, 0, 0, 0, 0], "Co from the precursor alone, if its residues can form solids, and its carbon graphite, with no barrier": [0.0059, 0.0061, 0, 0, 0, 0, 0], "atoms from Al(CH3)3 alone, in one dose after a long exposure of the clean face": [0, 0, 0, 0, 0.23, 2.4, 8.9], "still_changing_in_the_last_cycle": "225 to 250 °C", "C left in broken ligands by its first dose": [1.9, 0.23, 0.06, 0.021, 0.009, 0, 0], "at_300_°C_where_the_cycles_give_no_growth": {"left_on_each_nm2": {"Al*": 13, "Al(CH3)*": 6.0, "C*": 0.19}, "most_limiting_step": "Co(Me-amd)2* → Co(Me-amd)* + Me-amd*, in the dose and purge of Co(Me-amd)2. Its barrier on the bare face is 0.21 eV. Made ten times faster both ways, it raises the growth a few cycles later from 0.0019 to 0.017, the most of 43 tried that pile up no residue. Over the last 20 of 200 more cycles the mean growth is 0.017 with that haste, and 0.0019 without."}}, "rev-vdW-DF2, if every adsorbate crowds every other": {"50 °C": "no growth of CoAl, with solid C favoured", "75 to 150 °C": "no growth of CoAl, with solid AlN favoured", "175 °C": "self-limited growth, off the film's composition, with solid AlN favoured", "200 °C": "self-limited growth, with solid AlN favoured", "225 to 350 °C": "self-limited growth, off the film's composition", "375 to 400 °C": "self-limited growth", "425 to 650 °C": "no growth of CoAl"}}, "one_simulated_cycle": {"about": "Cycle 100 of rev-vdW-DF2's simulation at 150 °C, on each nm². Only the largest amounts are given.", "doses": [{"dose": "Co(Me-amd)2", "gases_given_off_less_taken_up": {"H2(g)": 4.4, "HCN(g)": 1.4, "Co(Me-amd)2(g)": -0.99, "CH3CN(g)": 0.76}, "left_after_its_purge": {"Al(CH3)*": 7.3, "H*": 4.5, "CH3C(N)NC*": 3.1, "C2H2*": 0.72, "CN*": 0.51, "CH*": 0.36}, "change_in_solids": {"Co(s)": 0.95, "CoAl(s)": 0.041}}, {"dose": "Al(CH3)3", "gases_given_off_less_taken_up": {"H2(g)": 0.42, "Al(CH3)3(g)": -0.17}, "left_after_its_purge": {"Al(CH3)*": 7.4, "H*": 4.4, "CH3C(N)NC*": 2.5, "C2H2*": 0.95, "CN*": 0.91, "CH*": 0.22}, "change_in_solids": {"CoAl(s)": 0.095, "Co(s)": -0.095}}, {"dose": "H2", "gases_given_off_less_taken_up": {"H2(g)": -2.0, "C2H4(g)": 1.0, "CH3CN(g)": 0.62, "HCN(g)": 0.38, "CH4(g)": 0.35}, "left_after_its_purge": {"Al(CH3)*": 7.2, "H*": 4.5, "CN*": 2.8, "CH3CN*": 1.8, "CH3C(N)NC*": 0.1}, "change_in_solids": {"CoAl(s)": 0.031, "Co(s)": -0.031}}]}, "simulated_window_up_to_400_°C": {"rev-vdW-DF2": "none", "r²SCAN+rVV10": "none", "optB88-vdW": "none", "RPBE": "none", "agreement": "No functional has one.", "rev-vdW-DF2, if every adsorbate crowds every other": "375 to 400 °C", "self-limited growth, without the window's other conditions": {"rev-vdW-DF2": "125 to 150 °C", "r²SCAN+rVV10": "175 °C", "optB88-vdW": "100 to 125 and 200 to 300 °C", "RPBE": "none"}}}